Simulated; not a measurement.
{"formula": "Sr2Zn4Sn3Ge", "space_group": "P-4m2", "property": "orbital make-up of the electronic states", "method": {"name": "r²SCAN, with Löwdin's projections of the states", "program": "our DFT code", "known_error": "In our tests on 61 crystals, our DFT code and VASP agreed within 0.05 eV on a centre and 1 point on a share nine times in ten, but another choice of orbitals often changes a share by 10 to 60% of itself, and typically moves a centre by 0.1 eV, or by 0.3 for an early metal's d and 0.7 for a metal's p."}, "notes": ["Our DFT code projects the states on free atoms' orbitals, made orthogonal by Löwdin's method, and our own script averages over energy, so counts and shares are approximate.", "A shell's centre is the mean energy of the middle 80% of its filled states, over all its element's atoms, and its marks are the means around their 10% and 90% points. Its count includes its share of the bonds, so a formally empty shell has one too.", "In our tests against measurement (in arXiv:1505.05245 and arXiv:2007.11150), r²SCAN put the d states of Zn and Cd 1.6 to 3.2 eV too high.", "Energies are from the Fermi level, and states are counted down to −17 eV. A shell may have gaps between its marks, so its centre is a mean and needn't be a level. Weight in a distant band can pull a mark far out, and the centre too.", "Densities of states are of both spins, and are converged to about 5%, except beside narrow peaks and in dips. Those at the Fermi level are averaged over about 0.1 eV, so beside a steep edge they take in its tail.", "The rest of the states lies in shells that aren't named, such as most elements' outer s, or in no orbital, as between the atoms. Most metals' empty p shells aren't projected on, so their neighbours' counts and shares take in part of that weight.", "The empty d shell of Sr is projected on for the shares, and not for the counts.", "The d shell of Sr is wide enough to take in part of the neighbours' states, so its weight at the Fermi level can be too high.", "These states are calculated without spin–orbit coupling, which would split Sn 5p."], "values": {"filled_shells": {"Zn 3d": {"electrons_per_atom": 10.0, "centre_eV": -7.77, "lower_mark_eV": -8.1, "upper_mark_eV": -7.5}, "Sn 5s": {"electrons_per_atom": 1.7, "centre_eV": -7.68, "lower_mark_eV": -9.7, "upper_mark_eV": -3.3}, "Sn 5p": {"electrons_per_atom": 3.9, "centre_eV": -2.71, "lower_mark_eV": -6.2, "upper_mark_eV": -0.7}, "Ge 4s": {"electrons_per_atom": 1.8, "centre_eV": -8.2, "lower_mark_eV": -10.7, "upper_mark_eV": -2.9}, "Ge 4p": {"electrons_per_atom": 3.4, "centre_eV": -2.97, "lower_mark_eV": -7.2, "upper_mark_eV": -0.8}}, "states_at_the_fermi_level_per_eV_per_atom": 0.26, "mean_states_per_eV_per_atom_in_ranges_from_the_fermi_level": {"−1.5 to 0 eV": 0.33, "−0.3 to 0 eV": 0.23, "0 to 0.3 eV": 0.21, "0 to 1.5 eV": 0.29}, "shares_at_the_fermi_level_percent": {"Sn 5p": 45, "Ge 4p": 18, "Sr 4d": 14, "Sn 5s": 4, "Ge 4s": 3, "Zn 3d": 2, "the rest": 13}, "states_at_the_fermi_level_per_eV_per_atom_of_its_element": {"Sr 4d": 0.18, "Zn 3d": 0.011, "Sn 5s": 0.033, "Sn 5p": 0.39, "Ge 4s": 0.077, "Ge 4p": 0.47}}, "structure": {"cell": {"a": 4.57, "c": 11.188}, "sites": [["Sr", "2g", 0, 0.5, 0.2523], ["Zn", "1a", 0, 0, 0], ["Zn", "1b", 0.5, 0.5, 0], ["Zn", "2g", 0, 0.5, 0.6296], ["Sn", "1c", 0.5, 0.5, 0.5], ["Sn", "2g", 0, 0.5, 0.8646], ["Ge", "1d", 0, 0, 0.5]], "relaxed_in": "r²SCAN", "starting_structure": "a calculated one from the Alexandria database"}, "ground_state": {"method": "r²SCAN", "program": "our DFT code", "energy_above_hull_meV_per_atom": 16, "magnetic_order": "none"}, "notes_on_the_results": {"notes": ["Within 1.5 eV of the Fermi level the density of states, per eV and atom and averaged over about 0.1 eV, is highest (0.63) at +1.45 eV. Within 1.5 eV of the Fermi level it is lowest (0.11) at +0.65 eV."]}, "run_times": {"this_property": ["Our DFT code, r²SCAN single point with density of states, 2 runs (10 atoms, 256 k-points, 1,350-point k-mesh for the density of states): 36 to 38 s each on 16 vCPUs (AMD EPYC).", "Of these, the runs added for the analysis of the shells (methods run: r²SCAN) used 10 vCPU-minutes.", "Of these, the runs added for the analysis of the Fermi level (methods run: r²SCAN) used 9.6 vCPU-minutes.", "A calculation may also rest on runs that weren't added for it."]}}